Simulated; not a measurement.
{"formula": "Mg2In3Sn2", "space_group": "P-1", "property": "plasma frequency and Fermi velocity", "method": {"name": "r²SCAN", "program": "The DFT code and BoltzTraP2 26.3.1", "known_error": "In our tests on 28 metals, its plasma frequencies missed the measured ones by 13% in the median and were mostly too high, most of all in the magnets Fe and FeSn, at 1.7 and 2.6 times the measured."}, "notes": ["The sums over the Fermi surface are at 300 K, without spin–orbit coupling. The plasma frequency is Drude's, unscreened. All electrons are taken to have one mean free path λ, which isn't calculated. Correlations that make electrons heavier are left out.", "The remaining notes are on the crystal's structure and ground state.", "r²SCAN puts grey tin, the reference for Sn, about 0.1 eV per atom too far below white tin, the metal (against the real difference in Mehl et al., arXiv:2010.07168). So a metal's formation energy can be about 0.1 eV too high for each Sn atom, as our fit to measured intermetallics also finds, with a wide scatter. That changes its energy above the hull only where elemental Sn is a competing phase."], "caution": "Some of these results are doubtful; see the notes after them.", "values": {"plasma_frequency_eV": 7.15, "rms_fermi_velocity_1e5_m_per_s": 10.7, "resistivity_times_mean_free_path_1e-16_ohm_m2": 10.8, "lowest_plasma_frequency_eV": 6.66, "highest_plasma_frequency_eV": 7.52, "resistivity_times_mean_free_path_along_best_axis_1e-16_ohm_m2": 9.9, "resistivity_times_mean_free_path_along_worst_axis_1e-16_ohm_m2": 12.1}, "structure": {"cell": {"a": 5.638, "b": 5.598, "c": 5.788, "alpha": 101.46, "beta": 99.51, "gamma": 98.37}, "sites": [["Mg", "2i", 0.4272, 0.8455, 0.7167], ["In", "1a", 0, 0, 0], ["In", "2i", 0.1361, 0.279, 0.557], ["Sn", "2i", 0.3079, 0.5967, 0.1536]], "relaxed_in": "r²SCAN", "starting_structure": "a calculated one from the Alexandria database"}, "ground_state": {"method": "r²SCAN", "program": "dft", "energy_above_hull_meV_per_atom": 100, "magnetic_order": "none"}, "notes_on_the_results": {"notes": ["The plasma frequency is 7.52 eV at 21° from [1−11], 7.24 at 15° from [10−1] and 6.66 at 20° from the normal to the ac plane, with a root mean square of 7.15. On their own k-mesh, these sums have 0.43 states per eV and atom at the Fermi level.", "The resistivity times λ is 9.90 × 10⁻¹⁶ Ω m² at 17° from [1−11], 10.7 at 10° from [10−1] and 12.1 at 19° from the normal to the ac plane, with a harmonic mean of 10.8.", "A check of the slopes at some points suggests that the interpolation makes the plasma frequency about 3% too low."]}, "run_times": {"this_property": ["r²SCAN single point with band energies, 15 runs (7 atoms, 280 k-points): from 14 s (bands at 320 k-points) to 48 s (bands at 2,404 k-points) on 16 vCPUs, summing to 7.5 min.", "BoltzTraP2, band interpolation and Boltzmann transport, 3 runs (7 atoms, 7 bands): from 14 s (242 irreducible k-points) to 26 s (1,826 irreducible k-points) on 4 vCPUs (AMD EPYC), summing to 55 s.", "BoltzTraP2, band interpolation and Boltzmann transport, 2 runs (7 atoms, 7 bands): 68 s (5,279 irreducible k-points) and 13 min (14,422 irreducible k-points) on 32 vCPUs (Intel Xeon).", "Together these used 9.7 vCPU-hours."]}}